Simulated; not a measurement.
{"formula": "Ni2Zn", "space_group": "C2/m", "property": "plasma frequency and Fermi velocity", "method": {"name": "r²SCAN", "program": "The DFT code and BoltzTraP2 26.3.1", "known_error": "In our tests on 28 metals, its plasma frequencies missed the measured ones by 13% in the median and were mostly too high, most of all in the magnets Fe and FeSn, at 1.7 and 2.6 times the measured."}, "notes": ["BoltzTraP2 interpolated the bands from 860 irreducible k-points. The sums over the Fermi surface are at 300 K, without spin–orbit coupling. The plasma frequency is Drude's, unscreened. All electrons are taken to have one mean free path λ, which isn't calculated. Correlations that make electrons heavier are left out.", "These are the figures of the magnetic order that is given, and can change much with that order.", "The remaining notes are on the crystal's structure and ground state.", "r²SCAN can give a metal moments that are too large, or that the real one lacks, and can choose the wrong order."], "structure": {"cell": {"a": 7.654, "b": 3.633, "c": 4.986, "beta": 104.32}, "sites": [["Ni", "2a", 0, 0, 0], ["Ni", "2c", 0, 0, 0.5], ["Ni", "4i", 0.3305, 0, 0.1623], ["Zn", "4i", 0.3384, 0, 0.6734]], "relaxed_in": "r²SCAN", "starting_structure": "a calculated one from the Alexandria database"}, "values": {"plasma_frequency_eV": 4.82, "rms_fermi_velocity_1e5_m_per_s": 4.19, "resistivity_times_mean_free_path_1e-16_ohm_m2": 10.9, "lowest_plasma_frequency_eV": 4.31, "highest_plasma_frequency_eV": 5.33, "resistivity_times_mean_free_path_along_best_axis_1e-16_ohm_m2": 10.3, "resistivity_times_mean_free_path_along_worst_axis_1e-16_ohm_m2": 12.2, "spin_polarisation_of_current_percent": 58}, "ground_state": {"method": "r²SCAN", "program": "dft", "energy_above_hull_meV_per_atom": 24, "magnetic_order": "ferromagnetic"}, "notes_on_the_results": {"notes": ["The plasma frequency is 5.33 eV at 20° from a, 4.77 along b and 4.31 at 20° from the normal to the ab plane, with a root mean square of 4.82.", "The resistivity times λ is 10.3 × 10⁻¹⁶ Ω m² at 2° from [10−1], 10.5 along b and 12.2 at 22° from [101], with a harmonic mean of 10.9.", "The mean plasma frequency is 4.28 eV for the majority spin and 2.21 eV for the minority spin, which add in squares. In these sums the two spins have 0.17 and 0.40 states per eV and atom, with root-mean-square velocities of 6.82 and 2.29 × 10⁵ m/s. With one relaxation time, the current's spin polarisation is 58%, in favour of the majority spin."]}, "run_times": {"this_property": ["r²SCAN single point with band energies, 4 runs (6 atoms, 1,536 k-points, spin-polarised): from 24 s (bands at 326 k-points) to 30 s (bands at 430 k-points) on 16 vCPUs (AMD EPYC), summing to 1.8 min.", "BoltzTraP2, band interpolation and Boltzmann transport, 2 runs (6 atoms, 10 bands): 11 s (326 irreducible k-points) and 16 s (860 irreducible k-points) on 4 vCPUs (AMD EPYC).", "Together these used 30 vCPU-minutes."]}}